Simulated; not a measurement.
{"formula": "Rb2CrCl2F4", "space_group": "I4/mmm", "property": "electric field gradients and quadrupole couplings", "method": {"name": "r²SCAN+U (U = 1 eV on Cr)", "program": "dft", "known_error": "In our tests on 74 crystals, none a known magnet or with a U, 83 quadrupole couplings lay typically 10% from the measured ones, but small ones can be far off, and in four salts with nearly degenerate d orbitals Fe's Mössbauer splittings were mostly 1.6 to 3 times too large."}, "notes": ["The gradients are for atoms at rest. Vzz is the tensor's principal value of largest size. A coupling is the size of eQVzz/h, for the isotope's tabulated quadrupole moment Q (Stone, IAEA, INDC(NDS)-0833, 2021).", "The gradients are those of the magnetic state, whose order, uneven filling of the orbitals or slight distortion can give a site a gradient or an asymmetry that the structure's symmetry forbids. Where it makes a site's atoms differ, the largest is given. An NQR line leaves out the hyperfine field of that order, which would split it.", "The remaining notes are on the crystal's structure and ground state.", "In our tests on five chlorides and bromides, the gap in r²SCAN with a U was up to 1.5 eV too narrow. We have tested no fluoride, whose gap may be several eV too narrow.", "r²SCAN+U can choose the wrong magnetic order, or give one to a crystal that really has none."], "caution": "The crystal's structure or ground state is in some doubt; see the notes after the results.", "structure": {"cell": {"a": 6.62, "c": 8.477}, "sites": [["Rb", "4d", 0, 0.5, 0.25], ["Cr", "2a", 0, 0, 0], ["Cl", "4e", 0, 0, 0.275], ["F", "8h", 0.1932, 0.1932, 0]], "relaxed_in": "r²SCAN+U (U = 1 eV on Cr)", "starting_structure": "a calculated one, made by putting other elements into a structure from the Materials Project or the Crystallography Open Database and relaxing it with the learned potential PET-OMat"}, "values": {"sites": {"Rb": {"Vzz_1e21_V_per_m2": 4.4, "asymmetry": 0.0, "isotope": "87Rb", "quadrupole_coupling_size_MHz": 14.2, "highest_NQR_line_MHz": 7.1}, "Cr": {"Vzz_1e21_V_per_m2": -6.32, "asymmetry": 0.0, "isotope": "53Cr", "quadrupole_coupling_size_MHz": 22.9, "highest_NQR_line_MHz": 11.5}, "Cl": {"Vzz_1e21_V_per_m2": 13.5, "asymmetry": 0.0, "Vzz_axis": "along c (towards a neighbouring Cr)", "isotope": "35Cl", "quadrupole_coupling_size_MHz": 26.7, "highest_NQR_line_MHz": 13.3}, "F": {"Vzz_1e21_V_per_m2": 8.46, "asymmetry": 0.72}}}, "ground_state": {"method": "r²SCAN+U", "program": "dft", "energy_above_hull_meV_per_atom": 61, "magnetic_order": "antiferromagnetic", "kind_of_order_is_decided_in_this_method": false}, "notes_on_the_results": {"notes": ["By Löwdin's projections, Cl's p orbital along the axis of Vzz holds 1.68 electrons, and the two across it 1.94 each on average. These counts move charge from anions to cations, so they compare only between sites with like neighbours, and to about 0.03 electron. In our tests such counts followed large changes of a gradient, but not always those of about 10%.", "The remaining notes are on the crystal's structure and ground state.", "The magnetic order is undecided, since the lowest states are too close to rank with confidence.", "The gap depends on the order: in r²SCAN+U and on the same k-points, another state, with a net moment of 2.0 μB per formula unit, has a gap that is 0.13 eV narrower.", "The electrons with a U may settle in several states, and this is the lowest that a search found in this cell."]}, "run_times": {"this_property": ["r²SCAN+U single point with electric field gradients (18 atoms, 96 k-points, spin-polarised): 37 s on 4 vCPUs (Intel Xeon).", "r²SCAN+U single point (18 atoms, 96 k-points, spin-polarised): 93 s on 4 vCPUs (Intel Xeon).", "Together these used 8.7 vCPU-minutes."]}}